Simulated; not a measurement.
{"formula": "CdZnTe2", "space_group": "P-4m2", "property": "dielectric response", "method": {"name": "r²SCAN perturbation theory for the field, and r²SCAN+rVV10 finite displacements for the vibrations, at 0 K", "program": "dft", "known_error": "In our tests against measurements, in r²SCAN, electronic permittivities of main-group and closed-shell compounds were typically 4% too high (65 crystals), and static ones under 20 were 4% off (85, mostly measured at room temperature)."}, "notes": ["In our tests on crystals that have gaps under 1.5 eV and no Pb or Bi, the electronic permittivity was up to 40% off.", "The indices and the reflectance, at normal incidence, hold well below the gap and above the vibrations, and the polarisability is by Clausius and Mossotti's relation. A single permittivity is a mean over directions, and the single index and the reflectance follow from the mean electronic permittivity. The principal indices are listed lowest first, and the birefringence is their spread.", "Tensors have x along a and y in the plane of a and b, and a Born tensor is that of the atom at its site's listed position, with a row for each direction of the field.", "The listed frequencies are harmonic, at Γ and transverse, with each degenerate set given once. Stability away from Γ wasn't calculated.", "The static permittivity is for a cell that keeps its shape, so it leaves out any part from a piezoelectric strain.", "The values leave out spin–orbit coupling.", "The remaining notes are on the crystal's structure and ground state.", "The gap in r²SCAN+rVV10 is typically 20 to 30% too narrow, by our tests.", "With spin–orbit coupling a gap in r²SCAN+rVV10 is usually too narrow, so it needn't be nearer the real one than the gap without."], "caution": "Some of these results are doubtful; see the notes after them.", "structure": {"cell": {"a": 4.436, "c": 6.346}, "sites": [["Cd", "1a", 0, 0, 0], ["Zn", "1c", 0.5, 0.5, 0.5], ["Te", "2g", 0, 0.5, 0.2705]], "relaxed_in": "r²SCAN+rVV10", "starting_structure": "an ordered model of a disordered alloy, made by putting other elements into a structure from the Materials Project or the Crystallography Open Database and relaxing it with the learned potential PET-OMat"}, "values": {"static_permittivity": 10.5, "electronic_permittivity": 7.69, "ionic_permittivity": 2.82, "refractive_index": 2.77, "principal_refractive_indices": [2.77, 2.77, 2.78], "birefringence": 0.009, "reflectance_below_the_gap": 0.221, "electronic_polarisability_Å3_per_formula_unit": 20.6, "static_permittivity_tensor": [[10.6, 0, 0], [0, 10.6, 0], [0, 0, 10.4]], "electronic_permittivity_tensor": [[7.68, 0, 0], [0, 7.68, 0], [0, 0, 7.73]], "born_charges_e": [{"site": "Cd", "mean": 2.17, "tensor": [[2.07, 0, 0], [0, 2.07, 0], [0, 0, 2.37]]}, {"site": "Zn", "mean": 2.07, "tensor": [[2.18, 0, 0], [0, 2.18, 0], [0, 0, 1.86]]}, {"site": "Te", "mean": -2.12, "tensor": [[-2.26, 0, 0], [0, -2.0, 0], [0, 0, -2.11]]}], "infrared_active_frequencies_cm-1": [42, 145, 149, 170, 172], "permittivity_that_each_adds": [0.05, 0.43, 0.96, 0.92, 0.46], "other_optical_frequencies_cm-1": [138], "highest_polar_longitudinal_frequency_cm-1": 191}, "ground_state": {"method": "r²SCAN+rVV10", "program": "dft", "energy_above_hull_meV_per_atom": 12, "magnetic_order": "none"}, "notes_on_the_results": {"notes": ["The least direct gap is only 1.38 eV in r²SCAN, whose gaps are usually too narrow, so the electronic permittivity and the figures that follow from it may be too large. In our tests r²SCAN's ε∞ was 7% above measurement in GaAs, but 29% in Cu₂O, whose band edge has d states.", "Of the 2.82 that the ions add to the mean permittivity, 0.96 comes from the vibration at 149 cm⁻¹ (kinetic energy 55% Te and 44% Cd), 0.92 from that at 170 cm⁻¹ (60% Zn and 40% Te) and 0.46 from that at 172 cm⁻¹ (80% Zn and 20% Te). The lowest vibration that adds 0.1 or more is at 145 cm⁻¹ (74% Cd and 21% Te), and adds 0.43. The polar vibrations' mean frequency, weighted by what each adds and taken over inverse squares, is 158 cm⁻¹. That leaves out those under 145 cm⁻¹, which together add only 0.05.", "The lowest optical vibration's kinetic energy is 46% Te, 30% Cd and 24% Zn, and the highest one's 80% Zn and 20% Te.", "The remaining notes are on the crystal's structure and ground state.", "Another structure of this formula, one from the Materials Project in space group I-42d, lies 8 meV per atom below the crystal."]}, "run_times": {"this_property": ["r²SCAN+rVV10 finite-difference Γ-point phonons with their ground state (4 atoms, 245 k-points): 26 s on 16 vCPUs (AMD EPYC).", "r²SCAN DFPT permittivity and Born charges with their ground state (4 atoms, 245 k-points, 700-point k-mesh for the density and further k-points of its own for the field's response): 1.7 min on 4 vCPUs (Intel Xeon Platinum 8375C).", "Together these used 14 vCPU-minutes."]}}